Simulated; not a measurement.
{"formula": "CsKNi(CN)4", "space_group": "C2/c", "property": "band gap", "method": {"name": "HSE06, without phonons or spin–orbit coupling, but for the values that name the coupling", "program": "dft", "known_error": "In our tests on eight compounds of Cr, Fe, Co or Ni without moments, HSE06's gap was always wider than the measured one, by 0.5 to 2.3 eV, about as much as it lay above plain r²SCAN's."}, "notes": ["HSE06's band edges were sought on its k-mesh, at points where the ground state's bands lie at or near their edges, and where its own levels pointed to a narrower gap. So a place that symmetry doesn't fix is usually taken from those bands, and is only rough.", "Coordinates of k are in the reciprocal axes of the conventional cell."], "structure": {"cell": {"a": 10.089, "b": 13.838, "c": 7.355, "beta": 123.52}, "sites": [["Cs", "4e", 0, 0.126, 0.25], ["K", "4e", 0, 0.4879, 0.25], ["Ni", "4c", 0.25, 0.25, 0], ["C", "8f", 0.1609, 0.305, 0.7302], ["C", "8f", 0.2299, 0.1318, 0.8731], ["N", "8f", 0.1067, 0.3393, 0.5584], ["N", "8f", 0.2213, 0.0583, 0.7898]], "relaxed_in": "r²SCAN", "starting_structure": "a calculated one from the Open Quantum Materials Database"}, "values": {"band_gap_eV": 5.18, "gap_type": "indirect, but nearly direct", "valence_top_at": "zone-boundary point k = (0, 1, 0)", "conduction_bottom_at": "near k = (0, 0, 0.22)", "least_direct_gap_eV": 5.2, "least_direct_gap_at": "Γ", "band_gap_with_spin_orbit_eV": 5.16}, "ground_state": {"method": "r²SCAN", "program": "dft", "energy_above_hull_meV_per_atom": 63, "band_gap_eV": 3.4, "magnetic_order": "none"}, "notes_on_the_results": {"notes": ["The gap with spin–orbit coupling is HSE06's, less the 0.02 eV that the coupling takes from the gap in r²SCAN on this structure.", "The remaining notes are on the crystal's structure and ground state.", "The crystal's relaxation began in space group P-1 with 22 atoms in the primitive cell, and ended within 0.03 Å of the higher symmetry of space group C2/c."]}, "run_times": {"this_property": ["HSE06 single point with band energies (22 atoms, 18 k-points, bands at 8 k-points): 44 s on 16 vCPUs (AMD EPYC).", "r²SCAN+SOC single point with band energies (22 atoms, 3×3×3 k-mesh, with a search for the band edges over many further k-points): 22 s on 16 vCPUs (AMD EPYC).", "Together these used 18 vCPU-minutes.", "Of these, the runs added for a study of the band edges with spin–orbit coupling (methods run: r²SCAN+SOC) used 5.9 vCPU-minutes.", "A calculation may also rest on runs that weren't added for it."]}}